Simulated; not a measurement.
{"material": "amorphous Hf₀.₆B₀.₄O₁.₈ on 4H-SiC", "family": "amorphous insulators on GaN and silicon carbide", "design": {"channel": "4H-SiC", "host": "Hf", "guest": "B", "share": 0.4, "nitrogen": 0}, "what": "one periodic stack of amorphous Hf₀.₆B₀.₄O₁.₈ and 4H-SiC(0001), with two interfaces", "formula": "Hf21B14C120H24O75Si120", "method": "Quenched from the melt with the learned potential PET-MAD, and partly relaxed in r²SCAN with the channel's inner planes held. The barriers use this stack's line-up, HSE06 edges for the channel, and dielectric-dependent PBE0 edges for the vibrating glass. The channel is two mirrored halves, whose backs are capped with hydrogen and face each other across a gap.", "check_against_measurements": {"summary": "Barriers for holes were compared with 18 photoemission values from three groups, mostly of simple oxides on GaN. A change of insulator within one group's values was 0.63 eV off, against 1.03 eV for predicting no change, but among the metal oxides alone it was hardly better than predicting no change. Barriers for electrons failed the same check (1.6 eV off, no better than no change), and oxynitrides, the interface's own dipole and the other properties are unchecked.", "properties": {"barrier for holes": {"bar": "missed, with an error in a change of 0.63 eV, where 0.5 was allowed and predicting no change gives 1.03", "least_change_taken_as_resolved": "0.65 eV"}}, "failed": {"barrier for electrons": "an error in a change of 1.63 eV, against a bar of 0.50 and 1.60 for predicting no change"}}, "known_limit": "Against 12 measured cases on GaN and SiC, ten of this method's conduction edges were within about 0.8 eV, as often high as low. MgO's was about 3 eV too low, and that of an oxide of Al and Ti 1.5 eV too high. So a change in the barrier for electrons between insulators was no better than predicting none.", "caveats": ["By our own rule, a cell is partly crystallised if its cations' strongest Bragg peak is over half a perfect crystal's. Glassy ones have 0.15 to 0.4 of it, and some lie between.", "The hybrid's gaps of these glasses can miss those of real films by about 2 eV either way. Silica's is 9.9 eV against a measured 8.9 (Afanas'ev and Stesmans, 2000), and MgO's barriers on GaN are 2.3 eV for holes and 0.1 for electrons, against a measured 1.2 and 2.8 (Supardan and colleagues, 2019)."], "against_photoemission": "This very pair wasn't compared. In the check's HfO₂ on 4H-SiC, the insulator's conduction edge over the channel's valence edge is 0.23 eV above one group's measured value, and the barrier for holes is 0.57 eV above one group's measured value. This design may miss by another amount.", "quench_ps": 13.8, "partly_crystallised": false, "strongest_bragg_peak_of_the_cations": 0.252, "barriers_ev": {"electrons": 1.458, "holes": 2.416}, "r2scan_gap_at_one_k_point_ev": 2.91, "largest_force_left_ev_angstrom": 0.137, "structure_from_learned_potential": {"lattice_angstrom": [[9.228, 5.328, 0.0], [-9.228, 5.328, 0.0], [0.0, 0.0, 44.484]], "sites_fractional": [["Si", 0.9996, 0.5044, 0.6151], ["Si", 0.1741, 0.8425, 0.6163], ["Si", 0.003, 0.0111, 0.6176], ["Si", 0.1703, 0.3415, 0.6155], ["Si", 0.3331, 0.671, 0.6166], ["Si", 0.3341, 0.1712, 0.6164], ["Si", 0.5025, 0.5075, 0.6151], ["Si", 0.6726, 0.8427, 0.6179], ["Si", 0.5057, 0.0111, 0.6148], ["Si", 0.6696, 0.3361, 0.6144], ["Si", 0.8346, 0.6704, 0.6167], ["Si", 0.8363, 0.1718, 0.6159], ["C", 0.1678, 0.6728, 0.6017], ["C", 0.3374, 0.0073, 0.6016], ["C", 0.1697, 0.1723, 0.6021], ["C", 0.336, 0.507, 0.6014], ["C", 0.5026, 0.8397, 0.6037], ["C", 0.5012, 0.3372, 0.6025], ["C", 0.6705, 0.6744, 0.6024], ["C", 0.8368, 0.0054, 0.6018], ["C", 0.6708, 0.1716, 0.6005], ["C", 0.8331, 0.5042, 0.6016], ["C", 0.0035, 0.8405, 0.6042], ["C", 0.0021, 0.3385, 0.6018], ["Si", 0.1669, 0.6678, 0.5595], ["Si", 0.3338, 0.0011, 0.5593], ["Si", 0.1668, 0.1672, 0.5596], ["Si", 0.3335, 0.5013, 0.5593], ["Si", 0.5006, 0.8343, 0.5601], ["Si", 0.4997, 0.3336, 0.5596], ["Si", 0.6676, 0.6685, 0.5598], ["Si", 0.834, 0.0006, 0.5597], ["Si", 0.6675, 0.1671, 0.5588], ["Si", 0.8332, 0.5008, 0.5593], ["Si", 0.0004, 0.8347, 0.5604], ["Si", 0.0003, 0.3339, 0.5595], ["C", 0.1667, 0.5, 0.5454], ["C", 0.3333, 0.8333, 0.5454], ["C", 0.1667, 1.0, 0.5454], ["C", 0.3333, 0.3333, 0.5454], ["C", 0.5, 0.6667, 0.5454], ["C", 0.5, 0.1667, 0.5454], ["C", 0.6667, 0.5, 0.5454], ["C", 0.8333, 0.8333, 0.5454], ["C", 0.6667, 1.0, 0.5454], ["C", 0.8333, 0.3333, 0.5454], ["C", 0.0, 0.6667, 0.5454], ["C", 0.0, 0.1667, 0.5454], ["Si", 0.1667, 0.5, 0.5028], ["Si", 0.3333, 0.8333, 0.5028], ["Si", 0.1667, 1.0, 0.5028], ["Si", 0.3333, 0.3333, 0.5028], ["Si", 0.5, 0.6667, 0.5028], ["Si", 0.5, 0.1667, 0.5028], ["Si", 0.6667, 0.5, 0.5028], ["Si", 0.8333, 0.8333, 0.5028], ["Si", 0.6667, 1.0, 0.5028], ["Si", 0.8333, 0.3333, 0.5028], ["Si", 0.0, 0.6667, 0.5028], ["Si", 0.0, 0.1667, 0.5028], ["C", 0.1667, 0.6667, 0.4887], ["C", 0.3333, 0.0, 0.4887], ["C", 0.1667, 0.1667, 0.4887], ["C", 0.3333, 0.5, 0.4887], ["C", 0.5, 0.8333, 0.4887], ["C", 0.5, 0.3333, 0.4887], ["C", 0.6667, 0.6667, 0.4887], ["C", 0.8333, 0.0, 0.4887], ["C", 0.6667, 0.1667, 0.4887], ["C", 0.8333, 0.5, 0.4887], ["C", 0.0, 0.8333, 0.4887], ["C", 0.0, 0.3333, 0.4887], ["Si", 0.1667, 0.6667, 0.4462], ["Si", 0.3333, 0.0, 0.4462], ["Si", 0.1667, 0.1667, 0.4462], ["Si", 0.3333, 0.5, 0.4462], ["Si", 0.5, 0.8333, 0.4462], ["Si", 0.5, 0.3333, 0.4462], ["Si", 0.6667, 0.6667, 0.4462], ["Si", 0.8333, 0.0, 0.4462], ["Si", 0.6667, 0.1667, 0.4462], ["Si", 0.8333, 0.5, 0.4462], ["Si", 0.0, 0.8333, 0.4462], ["Si", 0.0, 0.3333, 0.4462], ["C", 1.0, 0.5, 0.4322], ["C", 0.1667, 0.8333, 0.4322], ["C", 0.0, 0.0, 0.4322], ["C", 0.1667, 0.3333, 0.4322], ["C", 0.3333, 0.6667, 0.4322], ["C", 0.3333, 0.1667, 0.4322], ["C", 0.5, 0.5, 0.4322], ["C", 0.6667, 0.8333, 0.4322], ["C", 0.5, 1.0, 0.4322], ["C", 0.6667, 0.3333, 0.4322], ["C", 0.8333, 0.6667, 0.4322], ["C", 0.8333, 0.1667, 0.4322], ["Si", 1.0, 0.5, 0.3896], ["Si", 0.1667, 0.8333, 0.3896], ["Si", 0.0, 0.0, 0.3896], ["Si", 0.1667, 0.3333, 0.3896], ["Si", 0.3333, 0.6667, 0.3896], ["Si", 0.3333, 0.1667, 0.3896], ["Si", 0.5, 0.5, 0.3896], ["Si", 0.6667, 0.8333, 0.3896], ["Si", 0.5, 1.0, 0.3896], ["Si", 0.6667, 0.3333, 0.3896], ["Si", 0.8333, 0.6667, 0.3896], ["Si", 0.8333, 0.1667, 0.3896], ["C", 0.1667, 0.6667, 0.3755], ["C", 0.3333, 0.0, 0.3755], ["C", 0.1667, 0.1667, 0.3755], ["C", 0.3333, 0.5, 0.3755], ["C", 0.5, 0.8333, 0.3755], ["C", 0.5, 0.3333, 0.3755], ["C", 0.6667, 0.6667, 0.3755], ["C", 0.8333, 0.0, 0.3755], ["C", 0.6667, 0.1667, 0.3755], ["C", 0.8333, 0.5, 0.3755], ["C", 0.0, 0.8333, 0.3755], ["C", 0.0, 0.3333, 0.3755], ["H", 0.1667, 0.6667, 0.3514], ["H", 0.3333, 0.0, 0.3514], ["H", 0.1667, 0.1667, 0.3514], ["H", 0.3333, 0.5, 0.3514], ["H", 0.5, 0.8333, 0.3514], ["H", 0.5, 0.3333, 0.3514], ["H", 0.6667, 0.6667, 0.3514], ["H", 0.8333, 0.0, 0.3514], ["H", 0.6667, 0.1667, 0.3514], ["H", 0.8333, 0.5, 0.3514], ["H", 0.0, 0.8333, 0.3514], ["H", 0.0, 0.3333, 0.3514], ["Si", 0.9986, 0.4998, 0.0015], ["Si", 0.1658, 0.8293, 0.999], ["Si", 0.9918, 0.9973, 0.9986], ["Si", 0.1636, 0.3309, 0.9986], ["Si", 0.3266, 0.6675, 0.9997], ["Si", 0.3276, 0.1652, 0.998], ["Si", 0.4957, 0.4968, 0.9985], ["Si", 0.6601, 0.833, 0.001], ["Si", 0.4994, 0.9964, 0.0006], ["Si", 0.6628, 0.3305, 0.0018], ["Si", 0.827, 0.6608, 0.9981], ["Si", 0.8322, 0.1627, 0.0032], ["C", 0.163, 0.6654, 0.0153], ["C", 0.332, 0.9996, 0.0125], ["C", 0.1616, 0.1636, 0.0133], ["C", 0.3303, 0.5, 0.0125], ["C", 0.4942, 0.8298, 0.0152], ["C", 0.4952, 0.3307, 0.0138], ["C", 0.6627, 0.6654, 0.0129], ["C", 0.8286, 0.9956, 0.0156], ["C", 0.6645, 0.1644, 0.0149], ["C", 0.8303, 0.4982, 0.0148], ["C", 0.9972, 0.8306, 0.0116], ["C", 0.9994, 0.3322, 0.0146], ["Si", 0.1662, 0.6667, 0.057], ["Si", 0.333, 0.0002, 0.0559], ["Si", 0.1658, 0.1661, 0.0559], ["Si", 0.333, 0.5001, 0.0558], ["Si", 0.4987, 0.8324, 0.057], ["Si", 0.4987, 0.3328, 0.0563], ["Si", 0.6659, 0.6662, 0.056], ["Si", 0.8329, 0.999, 0.0572], ["Si", 0.666, 0.1662, 0.0572], ["Si", 0.8329, 0.5003, 0.0568], ["Si", 0.9995, 0.8328, 0.0555], ["Si", 0.0006, 0.3333, 0.0569], ["C", 0.1667, 0.5, 0.0706], ["C", 0.3333, 0.8333, 0.0706], ["C", 0.1667, 1.0, 0.0706], ["C", 0.3333, 0.3333, 0.0706], ["C", 0.5, 0.6667, 0.0706], ["C", 0.5, 0.1667, 0.0706], ["C", 0.6667, 0.5, 0.0706], ["C", 0.8333, 0.8333, 0.0706], ["C", 0.6667, 1.0, 0.0706], ["C", 0.8333, 0.3333, 0.0706], ["C", 0.0, 0.6667, 0.0706], ["C", 0.0, 0.1667, 0.0706], ["Si", 0.1667, 0.5, 0.1132], ["Si", 0.3333, 0.8333, 0.1132], ["Si", 0.1667, 1.0, 0.1132], ["Si", 0.3333, 0.3333, 0.1132], ["Si", 0.5, 0.6667, 0.1132], ["Si", 0.5, 0.1667, 0.1132], ["Si", 0.6667, 0.5, 0.1132], ["Si", 0.8333, 0.8333, 0.1132], ["Si", 0.6667, 1.0, 0.1132], ["Si", 0.8333, 0.3333, 0.1132], ["Si", 0.0, 0.6667, 0.1132], ["Si", 0.0, 0.1667, 0.1132], ["C", 0.1667, 0.6667, 0.1274], ["C", 0.3333, 0.0, 0.1274], ["C", 0.1667, 0.1667, 0.1274], ["C", 0.3333, 0.5, 0.1274], ["C", 0.5, 0.8333, 0.1274], ["C", 0.5, 0.3333, 0.1274], ["C", 0.6667, 0.6667, 0.1274], ["C", 0.8333, 0.0, 0.1274], ["C", 0.6667, 0.1667, 0.1274], ["C", 0.8333, 0.5, 0.1274], ["C", 0.0, 0.8333, 0.1274], ["C", 0.0, 0.3333, 0.1274], ["Si", 0.1667, 0.6667, 0.1698], ["Si", 0.3333, 0.0, 0.1698], ["Si", 0.1667, 0.1667, 0.1698], ["Si", 0.3333, 0.5, 0.1698], ["Si", 0.5, 0.8333, 0.1698], ["Si", 0.5, 0.3333, 0.1698], ["Si", 0.6667, 0.6667, 0.1698], ["Si", 0.8333, 0.0, 0.1698], ["Si", 0.6667, 0.1667, 0.1698], ["Si", 0.8333, 0.5, 0.1698], ["Si", 0.0, 0.8333, 0.1698], ["Si", 0.0, 0.3333, 0.1698], ["C", 1.0, 0.5, 0.1838], ["C", 0.1667, 0.8333, 0.1838], ["C", 0.0, 0.0, 0.1838], ["C", 0.1667, 0.3333, 0.1838], ["C", 0.3333, 0.6667, 0.1838], ["C", 0.3333, 0.1667, 0.1838], ["C", 0.5, 0.5, 0.1838], ["C", 0.6667, 0.8333, 0.1838], ["C", 0.5, 1.0, 0.1838], ["C", 0.6667, 0.3333, 0.1838], ["C", 0.8333, 0.6667, 0.1838], ["C", 0.8333, 0.1667, 0.1838], ["Si", 1.0, 0.5, 0.2264], ["Si", 0.1667, 0.8333, 0.2264], ["Si", 0.0, 0.0, 0.2264], ["Si", 0.1667, 0.3333, 0.2264], ["Si", 0.3333, 0.6667, 0.2264], ["Si", 0.3333, 0.1667, 0.2264], ["Si", 0.5, 0.5, 0.2264], ["Si", 0.6667, 0.8333, 0.2264], ["Si", 0.5, 1.0, 0.2264], ["Si", 0.6667, 0.3333, 0.2264], ["Si", 0.8333, 0.6667, 0.2264], ["Si", 0.8333, 0.1667, 0.2264], ["C", 0.1667, 0.6667, 0.2406], ["C", 0.3333, 0.0, 0.2406], ["C", 0.1667, 0.1667, 0.2406], ["C", 0.3333, 0.5, 0.2406], ["C", 0.5, 0.8333, 0.2406], ["C", 0.5, 0.3333, 0.2406], ["C", 0.6667, 0.6667, 0.2406], ["C", 0.8333, 0.0, 0.2406], ["C", 0.6667, 0.1667, 0.2406], ["C", 0.8333, 0.5, 0.2406], ["C", 0.0, 0.8333, 0.2406], ["C", 0.0, 0.3333, 0.2406], ["H", 0.1667, 0.6667, 0.2646], ["H", 0.3333, 0.0, 0.2646], ["H", 0.1667, 0.1667, 0.2646], ["H", 0.3333, 0.5, 0.2646], ["H", 0.5, 0.8333, 0.2646], ["H", 0.5, 0.3333, 0.2646], ["H", 0.6667, 0.6667, 0.2646], ["H", 0.8333, 0.0, 0.2646], ["H", 0.6667, 0.1667, 0.2646], ["H", 0.8333, 0.5, 0.2646], ["H", 0.0, 0.8333, 0.2646], ["H", 0.0, 0.3333, 0.2646], ["Hf", 0.875, 0.3694, 0.8722], ["Hf", 0.8463, 0.3332, 0.9427], ["O", 0.345, 0.6704, 0.743], ["O", 0.2783, 0.4258, 0.8948], ["O", 0.6514, 0.8548, 0.9642], ["O", 0.9799, 0.6995, 0.696], ["O", 0.6288, 0.3032, 0.7704], ["O", 0.1788, 0.3443, 0.6518], ["O", 0.9644, 0.9985, 0.9628], ["O", 0.1427, 0.5247, 0.7096], ["O", 0.6796, 0.6273, 0.9023], ["B", 0.2486, 0.8298, 0.8926], ["O", 0.0444, 0.6484, 0.825], ["Hf", 0.3154, 0.8514, 0.7532], ["O", 0.0888, 0.4396, 0.8683], ["O", 0.0876, 0.0874, 0.8481], ["B", 0.6145, 0.1401, 0.8345], ["O", 0.8184, 0.8851, 0.8958], ["O", 0.0571, 0.2224, 0.7809], ["O", 0.4088, 0.0558, 0.7408], ["O", 0.4933, 0.4801, 0.9619], ["O", 0.8441, 0.3638, 0.7463], ["Hf", 0.4939, 0.3358, 0.8023], ["O", 0.779, 0.1263, 0.7142], ["O", 0.0314, 0.1807, 0.7092], ["O", 0.5591, 0.4307, 0.8408], ["O", 0.1585, 0.933, 0.8072], ["B", 0.7727, 0.4117, 0.765], ["O", 0.568, 0.177, 0.6962], ["O", 0.2847, 0.828, 0.7056], ["B", 0.4883, 0.7637, 0.7313], ["O", 0.516, 0.986, 0.9639], ["O", 0.7793, 0.118, 0.771], ["O", 0.2996, 0.4554, 0.8434], ["O", 0.8026, 0.6332, 0.9621], ["O", 0.0079, 0.0381, 0.6547], ["O", 0.1809, 0.0332, 0.7054], ["O", 0.1904, 0.4214, 0.7498], ["O", 0.9986, 0.4959, 0.9647], ["Hf", 0.1529, 0.6577, 0.6768], ["B", 0.2117, 0.4379, 0.8688], ["O", 0.8275, 0.6592, 0.6533], ["O", 0.0839, 0.1115, 0.91], ["Hf", 0.346, 0.0179, 0.6877], ["O", 0.2019, 0.8567, 0.6534], ["B", 0.7632, 0.0653, 0.8005], ["O", 0.5348, 0.9028, 0.7401], ["O", 0.6884, 0.8608, 0.6543], ["O", 0.7262, 0.5472, 0.7002], ["O", 0.6855, 0.2048, 0.8593], ["B", 0.6922, 0.7518, 0.8892], ["Hf", 0.632, 0.1365, 0.7405], ["O", 0.5163, 0.0507, 0.6525], ["Hf", 0.8327, 0.0214, 0.6819], ["Hf", 0.8737, 0.0535, 0.9291], ["O", 0.1565, 0.8853, 0.8923], ["B", 0.0293, 0.5049, 0.818], ["O", 0.2721, 0.7669, 0.9172], ["O", 0.1657, 0.329, 0.9618], ["O", 0.9958, 0.5129, 0.6514], ["O", 0.0969, 0.764, 0.7544], ["Hf", 0.2513, 0.4104, 0.7954], ["O", 0.1382, 0.5151, 0.8016], ["O", 0.3163, 0.8357, 0.8661], ["B", 0.2272, 0.5377, 0.7328], ["O", 0.9067, 0.2476, 0.9095], ["Hf", 0.0079, 0.8672, 0.7244], ["O", 0.8459, 0.0169, 0.8124], ["Hf", 0.9638, 0.2544, 0.744], ["O", 0.6589, 0.9871, 0.9225], ["O", 0.4654, 0.3589, 0.908], ["O", 0.3181, 0.1729, 0.9614], ["O", 0.2774, 0.229, 0.8033], ["O", 0.8327, 0.1606, 0.966], ["B", 0.6047, 0.1902, 0.6662], ["O", 0.5455, 0.708, 0.7133], ["O", 0.3254, 0.1599, 0.6543], ["O", 0.584, 0.721, 0.87], ["O", 0.6674, 0.317, 0.6515], ["O", 0.3148, 0.6865, 0.9631], ["Hf", 0.3205, 0.9286, 0.8278], ["O", 0.6694, 0.3289, 0.9646], ["Hf", 0.5403, 0.5394, 0.6935], ["Hf", 0.0219, 0.9464, 0.8789], ["O", 0.4819, 0.1367, 0.8268], ["O", 0.369, 0.3618, 0.7056], ["O", 0.3163, 0.6673, 0.653], ["O", 0.7683, 0.4023, 0.9109], ["O", 0.3622, 0.84, 0.7953], ["Hf", 0.1976, 0.2227, 0.6823], ["O", 0.5042, 0.5143, 0.6513], ["O", 0.1821, 0.8163, 0.9624], ["O", 0.9308, 0.7747, 0.8414], ["O", 0.9022, 0.3908, 0.8257], ["O", 0.956, 0.8962, 0.7691], ["Hf", 0.0521, 0.0611, 0.8047], ["O", 0.9122, 0.5769, 0.8713], ["O", 0.8486, 0.8737, 0.7078], ["O", 0.8262, 0.1651, 0.6522], ["B", 0.9567, 0.6637, 0.8483], ["Hf", 0.2661, 0.2772, 0.9304], ["Hf", 0.4831, 0.4987, 0.873], ["O", 0.4565, 0.4842, 0.7848], ["B", 0.2537, 0.7566, 0.9476], ["O", 0.8242, 0.5456, 0.7771], ["Hf", 0.6519, 0.4821, 0.9344], ["B", 0.6004, 0.939, 0.9495], ["O", 0.6462, 0.0613, 0.815], ["Hf", 0.9772, 0.7417, 0.7907], ["B", 0.843, 0.6307, 0.6826]]}, "structure_after_r2scan": {"lattice_angstrom": [[9.228, 5.328, 0.0], [-9.228, 5.328, 0.0], [0.0, 0.0, 44.484]], "sites_fractional": [["Si", 0.9998, 0.5016, 0.6154], ["Si", 0.1731, 0.8382, 0.6157], ["Si", 0.0028, 0.0081, 0.6174], ["Si", 0.1704, 0.3385, 0.6157], ["Si", 0.3333, 0.6687, 0.6165], ["Si", 0.3333, 0.1684, 0.6159], ["Si", 0.5027, 0.5051, 0.6151], ["Si", 0.6723, 0.8391, 0.6177], ["Si", 0.5053, 0.0077, 0.6142], ["Si", 0.6684, 0.3325, 0.6151], ["Si", 0.8347, 0.6675, 0.6169], ["Si", 0.8357, 0.1684, 0.6162], ["C", 0.1676, 0.6697, 0.6015], ["C", 0.3367, 0.0044, 0.6015], ["C", 0.1692, 0.1701, 0.6019], ["C", 0.3361, 0.5045, 0.6016], ["C", 0.5026, 0.8371, 0.6035], ["C", 0.5014, 0.3351, 0.6027], ["C", 0.6706, 0.6715, 0.6024], ["C", 0.8364, 0.0028, 0.6018], ["C", 0.6708, 0.1696, 0.6007], ["C", 0.8327, 0.5011, 0.6021], ["C", 0.003, 0.8376, 0.6041], ["C", 0.0019, 0.3358, 0.6022], ["Si", 0.1667, 0.667, 0.5594], ["Si", 0.3336, 0.0006, 0.5591], ["Si", 0.1668, 0.1669, 0.5596], ["Si", 0.3335, 0.5009, 0.5594], ["Si", 0.5006, 0.8338, 0.56], ["Si", 0.4999, 0.3333, 0.5596], ["Si", 0.6677, 0.668, 0.5598], ["Si", 0.834, 0.0003, 0.5597], ["Si", 0.6677, 0.1671, 0.5589], ["Si", 0.8328, 0.5, 0.5595], ["Si", 0.0002, 0.8341, 0.5603], ["Si", 0.0002, 0.3334, 0.5597], ["C", 0.1667, 0.5, 0.5454], ["C", 0.3333, 0.8333, 0.5454], ["C", 0.1667, 1.0, 0.5454], ["C", 0.3333, 0.3333, 0.5454], ["C", 0.5, 0.6667, 0.5454], ["C", 0.5, 0.1667, 0.5454], ["C", 0.6667, 0.5, 0.5454], ["C", 0.8333, 0.8333, 0.5454], ["C", 0.6667, 1.0, 0.5454], ["C", 0.8333, 0.3333, 0.5454], ["C", 0.0, 0.6667, 0.5454], ["C", 0.0, 0.1667, 0.5454], ["Si", 0.1667, 0.5, 0.5028], ["Si", 0.3333, 0.8333, 0.5028], ["Si", 0.1667, 1.0, 0.5028], ["Si", 0.3333, 0.3333, 0.5028], ["Si", 0.5, 0.6667, 0.5028], ["Si", 0.5, 0.1667, 0.5028], ["Si", 0.6667, 0.5, 0.5028], ["Si", 0.8333, 0.8333, 0.5028], ["Si", 0.6667, 1.0, 0.5028], ["Si", 0.8333, 0.3333, 0.5028], ["Si", 0.0, 0.6667, 0.5028], ["Si", 0.0, 0.1667, 0.5028], ["C", 0.1667, 0.6667, 0.4887], ["C", 0.3333, 0.0, 0.4887], ["C", 0.1667, 0.1667, 0.4887], ["C", 0.3333, 0.5, 0.4887], ["C", 0.5, 0.8333, 0.4887], ["C", 0.5, 0.3333, 0.4887], ["C", 0.6667, 0.6667, 0.4887], ["C", 0.8333, 0.0, 0.4887], ["C", 0.6667, 0.1667, 0.4887], ["C", 0.8333, 0.5, 0.4887], ["C", 0.0, 0.8333, 0.4887], ["C", 0.0, 0.3333, 0.4887], ["Si", 0.1667, 0.6667, 0.4462], ["Si", 0.3333, 0.0, 0.4462], ["Si", 0.1667, 0.1667, 0.4462], ["Si", 0.3333, 0.5, 0.4462], ["Si", 0.5, 0.8333, 0.4462], ["Si", 0.5, 0.3333, 0.4462], ["Si", 0.6667, 0.6667, 0.4462], ["Si", 0.8333, 0.0, 0.4462], ["Si", 0.6667, 0.1667, 0.4462], ["Si", 0.8333, 0.5, 0.4462], ["Si", 0.0, 0.8333, 0.4462], ["Si", 0.0, 0.3333, 0.4462], ["C", 1.0, 0.5, 0.4322], ["C", 0.1667, 0.8333, 0.4322], ["C", 0.0, 0.0, 0.4322], ["C", 0.1667, 0.3333, 0.4322], ["C", 0.3333, 0.6667, 0.4322], ["C", 0.3333, 0.1667, 0.4322], ["C", 0.5, 0.5, 0.4322], ["C", 0.6667, 0.8333, 0.4322], ["C", 0.5, 1.0, 0.4322], ["C", 0.6667, 0.3333, 0.4322], ["C", 0.8333, 0.6667, 0.4322], ["C", 0.8333, 0.1667, 0.4322], ["Si", 1.0, 0.5, 0.3896], ["Si", 0.1667, 0.8333, 0.3896], ["Si", 0.0, 0.0, 0.3896], ["Si", 0.1667, 0.3333, 0.3896], ["Si", 0.3333, 0.6667, 0.3896], ["Si", 0.3333, 0.1667, 0.3896], ["Si", 0.5, 0.5, 0.3896], ["Si", 0.6667, 0.8333, 0.3896], ["Si", 0.5, 1.0, 0.3896], ["Si", 0.6667, 0.3333, 0.3896], ["Si", 0.8333, 0.6667, 0.3896], ["Si", 0.8333, 0.1667, 0.3896], ["C", 0.1667, 0.6667, 0.3755], ["C", 0.3333, 0.0, 0.3755], ["C", 0.1667, 0.1667, 0.3755], ["C", 0.3333, 0.5, 0.3755], ["C", 0.5, 0.8333, 0.3755], ["C", 0.5, 0.3333, 0.3755], ["C", 0.6667, 0.6667, 0.3755], ["C", 0.8333, 0.0, 0.3755], ["C", 0.6667, 0.1667, 0.3755], ["C", 0.8333, 0.5, 0.3755], ["C", 0.0, 0.8333, 0.3755], ["C", 0.0, 0.3333, 0.3755], ["H", 0.1667, 0.6667, 0.3514], ["H", 0.3333, 0.0, 0.3514], ["H", 0.1667, 0.1667, 0.3514], ["H", 0.3333, 0.5, 0.3514], ["H", 0.5, 0.8333, 0.3514], ["H", 0.5, 0.3333, 0.3514], ["H", 0.6667, 0.6667, 0.3514], ["H", 0.8333, 0.0, 0.3514], ["H", 0.6667, 0.1667, 0.3514], ["H", 0.8333, 0.5, 0.3514], ["H", 0.0, 0.8333, 0.3514], ["H", 0.0, 0.3333, 0.3514], ["Si", 0.9987, 0.4981, 0.0015], ["Si", 0.166, 0.8283, 0.9994], ["Si", 0.9928, 0.9955, 0.9989], ["Si", 0.1644, 0.3295, 0.9987], ["Si", 0.3273, 0.6666, 0.9998], ["Si", 0.3286, 0.1629, 0.9984], ["Si", 0.4961, 0.4945, 0.9983], ["Si", 0.6607, 0.8306, 0.0013], ["Si", 0.5006, 0.9945, 0.0002], ["Si", 0.664, 0.3287, 0.0019], ["Si", 0.8273, 0.6593, 0.9983], ["Si", 0.8326, 0.1603, 0.0031], ["C", 0.1631, 0.6638, 0.0152], ["C", 0.3331, 0.9979, 0.0125], ["C", 0.1625, 0.1622, 0.0133], ["C", 0.331, 0.4989, 0.0122], ["C", 0.4947, 0.8283, 0.0152], ["C", 0.4964, 0.3292, 0.0137], ["C", 0.6627, 0.6632, 0.0129], ["C", 0.8293, 0.994, 0.0156], ["C", 0.6649, 0.1624, 0.0148], ["C", 0.8309, 0.497, 0.0147], ["C", 0.9975, 0.8291, 0.0117], ["C", 0.9996, 0.3305, 0.0144], ["Si", 0.166, 0.6663, 0.0569], ["Si", 0.3334, 0.9999, 0.0559], ["Si", 0.1658, 0.1658, 0.0559], ["Si", 0.3332, 0.5, 0.0557], ["Si", 0.4987, 0.8321, 0.057], ["Si", 0.499, 0.3326, 0.0563], ["Si", 0.6657, 0.6658, 0.056], ["Si", 0.8329, 0.9988, 0.0572], ["Si", 0.666, 0.1657, 0.0571], ["Si", 0.8331, 0.5, 0.0567], ["Si", 0.9995, 0.8324, 0.0556], ["Si", 0.0006, 0.3329, 0.0568], ["C", 0.1667, 0.5, 0.0706], ["C", 0.3333, 0.8333, 0.0706], ["C", 0.1667, 1.0, 0.0706], ["C", 0.3333, 0.3333, 0.0706], ["C", 0.5, 0.6667, 0.0706], ["C", 0.5, 0.1667, 0.0706], ["C", 0.6667, 0.5, 0.0706], ["C", 0.8333, 0.8333, 0.0706], ["C", 0.6667, 1.0, 0.0706], ["C", 0.8333, 0.3333, 0.0706], ["C", 0.0, 0.6667, 0.0706], ["C", 0.0, 0.1667, 0.0706], ["Si", 0.1667, 0.5, 0.1132], ["Si", 0.3333, 0.8333, 0.1132], ["Si", 0.1667, 1.0, 0.1132], ["Si", 0.3333, 0.3333, 0.1132], ["Si", 0.5, 0.6667, 0.1132], ["Si", 0.5, 0.1667, 0.1132], ["Si", 0.6667, 0.5, 0.1132], ["Si", 0.8333, 0.8333, 0.1132], ["Si", 0.6667, 1.0, 0.1132], ["Si", 0.8333, 0.3333, 0.1132], ["Si", 0.0, 0.6667, 0.1132], ["Si", 0.0, 0.1667, 0.1132], ["C", 0.1667, 0.6667, 0.1274], ["C", 0.3333, 0.0, 0.1274], ["C", 0.1667, 0.1667, 0.1274], ["C", 0.3333, 0.5, 0.1274], ["C", 0.5, 0.8333, 0.1274], ["C", 0.5, 0.3333, 0.1274], ["C", 0.6667, 0.6667, 0.1274], ["C", 0.8333, 0.0, 0.1274], ["C", 0.6667, 0.1667, 0.1274], ["C", 0.8333, 0.5, 0.1274], ["C", 0.0, 0.8333, 0.1274], ["C", 0.0, 0.3333, 0.1274], ["Si", 0.1667, 0.6667, 0.1698], ["Si", 0.3333, 0.0, 0.1698], ["Si", 0.1667, 0.1667, 0.1698], ["Si", 0.3333, 0.5, 0.1698], ["Si", 0.5, 0.8333, 0.1698], ["Si", 0.5, 0.3333, 0.1698], ["Si", 0.6667, 0.6667, 0.1698], ["Si", 0.8333, 0.0, 0.1698], ["Si", 0.6667, 0.1667, 0.1698], ["Si", 0.8333, 0.5, 0.1698], ["Si", 0.0, 0.8333, 0.1698], ["Si", 0.0, 0.3333, 0.1698], ["C", 1.0, 0.5, 0.1838], ["C", 0.1667, 0.8333, 0.1838], ["C", 0.0, 0.0, 0.1838], ["C", 0.1667, 0.3333, 0.1838], ["C", 0.3333, 0.6667, 0.1838], ["C", 0.3333, 0.1667, 0.1838], ["C", 0.5, 0.5, 0.1838], ["C", 0.6667, 0.8333, 0.1838], ["C", 0.5, 1.0, 0.1838], ["C", 0.6667, 0.3333, 0.1838], ["C", 0.8333, 0.6667, 0.1838], ["C", 0.8333, 0.1667, 0.1838], ["Si", 1.0, 0.5, 0.2264], ["Si", 0.1667, 0.8333, 0.2264], ["Si", 0.0, 0.0, 0.2264], ["Si", 0.1667, 0.3333, 0.2264], ["Si", 0.3333, 0.6667, 0.2264], ["Si", 0.3333, 0.1667, 0.2264], ["Si", 0.5, 0.5, 0.2264], ["Si", 0.6667, 0.8333, 0.2264], ["Si", 0.5, 1.0, 0.2264], ["Si", 0.6667, 0.3333, 0.2264], ["Si", 0.8333, 0.6667, 0.2264], ["Si", 0.8333, 0.1667, 0.2264], ["C", 0.1667, 0.6667, 0.2406], ["C", 0.3333, 0.0, 0.2406], ["C", 0.1667, 0.1667, 0.2406], ["C", 0.3333, 0.5, 0.2406], ["C", 0.5, 0.8333, 0.2406], ["C", 0.5, 0.3333, 0.2406], ["C", 0.6667, 0.6667, 0.2406], ["C", 0.8333, 0.0, 0.2406], ["C", 0.6667, 0.1667, 0.2406], ["C", 0.8333, 0.5, 0.2406], ["C", 0.0, 0.8333, 0.2406], ["C", 0.0, 0.3333, 0.2406], ["H", 0.1667, 0.6667, 0.2646], ["H", 0.3333, 0.0, 0.2646], ["H", 0.1667, 0.1667, 0.2646], ["H", 0.3333, 0.5, 0.2646], ["H", 0.5, 0.8333, 0.2646], ["H", 0.5, 0.3333, 0.2646], ["H", 0.6667, 0.6667, 0.2646], ["H", 0.8333, 0.0, 0.2646], ["H", 0.6667, 0.1667, 0.2646], ["H", 0.8333, 0.5, 0.2646], ["H", 0.0, 0.8333, 0.2646], ["H", 0.0, 0.3333, 0.2646], ["Hf", 0.8799, 0.3597, 0.8726], ["Hf", 0.8493, 0.3278, 0.9429], ["O", 0.3491, 0.6582, 0.7441], ["O", 0.2887, 0.4254, 0.8946], ["O", 0.6517, 0.8485, 0.9645], ["O", 0.983, 0.6929, 0.6962], ["O", 0.6378, 0.2925, 0.7727], ["O", 0.1797, 0.339, 0.6521], ["O", 0.9669, 0.9941, 0.9629], ["O", 0.1557, 0.5182, 0.709], ["O", 0.6889, 0.6211, 0.9022], ["B", 0.2686, 0.8159, 0.8894], ["O", 0.058, 0.6433, 0.8258], ["Hf", 0.3194, 0.8427, 0.7557], ["O", 0.0906, 0.4181, 0.8671], ["O", 0.0789, 0.0791, 0.8494], ["B", 0.6132, 0.1223, 0.8358], ["O", 0.8328, 0.8777, 0.8958], ["O", 0.0603, 0.2058, 0.7809], ["O", 0.4168, 0.0505, 0.749], ["O", 0.492, 0.4741, 0.9614], ["O", 0.8489, 0.3522, 0.7471], ["Hf", 0.4912, 0.3113, 0.8034], ["O", 0.7774, 0.1115, 0.7148], ["O", 0.0324, 0.1717, 0.7093], ["O", 0.5607, 0.4146, 0.8409], ["O", 0.1588, 0.921, 0.8089], ["B", 0.7798, 0.4005, 0.7664], ["O", 0.5595, 0.159, 0.6969], ["O", 0.2867, 0.825, 0.7065], ["B", 0.4887, 0.7546, 0.7317], ["O", 0.52, 0.9829, 0.9634], ["O", 0.7794, 0.1039, 0.7718], ["O", 0.3079, 0.445, 0.8432], ["O", 0.8032, 0.6317, 0.9623], ["O", 0.0089, 0.0339, 0.6545], ["O", 0.1857, 0.0276, 0.7057], ["O", 0.1871, 0.41, 0.7506], ["O", 0.9979, 0.4921, 0.9646], ["Hf", 0.1551, 0.6496, 0.6777], ["B", 0.2187, 0.4274, 0.8683], ["O", 0.8312, 0.658, 0.6535], ["O", 0.0988, 0.1047, 0.911], ["Hf", 0.3383, 0.0028, 0.6846], ["O", 0.2008, 0.8487, 0.6529], ["B", 0.7621, 0.0493, 0.8012], ["O", 0.5344, 0.8923, 0.7412], ["O", 0.6878, 0.8533, 0.6542], ["O", 0.7283, 0.5425, 0.7001], ["O", 0.6897, 0.1946, 0.8597], ["B", 0.7077, 0.7457, 0.888], ["Hf", 0.6317, 0.1248, 0.7418], ["O", 0.5146, 0.0427, 0.652], ["Hf", 0.8326, 0.0122, 0.6818], ["Hf", 0.879, 0.0472, 0.929], ["O", 0.1986, 0.8945, 0.8802], ["B", 0.035, 0.4957, 0.8188], ["O", 0.2639, 0.7638, 0.9173], ["O", 0.1677, 0.3263, 0.9617], ["O", 0.9986, 0.5103, 0.6518], ["O", 0.1012, 0.7569, 0.7551], ["Hf", 0.2542, 0.3939, 0.7956], ["O", 0.1398, 0.4971, 0.8025], ["O", 0.3401, 0.7979, 0.8662], ["B", 0.2317, 0.5272, 0.7334], ["O", 0.9121, 0.2409, 0.9099], ["Hf", 0.0138, 0.8603, 0.7251], ["O", 0.8444, 0.9995, 0.8125], ["Hf", 0.9624, 0.2384, 0.7448], ["O", 0.6646, 0.9793, 0.9223], ["O", 0.4728, 0.3547, 0.9081], ["O", 0.3212, 0.169, 0.9618], ["O", 0.2754, 0.2123, 0.8055], ["O", 0.8338, 0.1551, 0.9658], ["B", 0.6006, 0.1801, 0.6669], ["O", 0.5478, 0.7046, 0.7127], ["O", 0.3227, 0.1541, 0.6537], ["O", 0.6034, 0.7158, 0.8678], ["O", 0.6626, 0.3083, 0.6525], ["O", 0.3148, 0.6871, 0.9631], ["Hf", 0.3124, 0.9026, 0.8315], ["O", 0.6729, 0.3253, 0.9646], ["Hf", 0.542, 0.5345, 0.6934], ["Hf", 0.0408, 0.9456, 0.88], ["O", 0.4758, 0.1114, 0.8292], ["O", 0.3712, 0.3573, 0.7054], ["O", 0.3175, 0.6658, 0.6529], ["O", 0.7728, 0.3963, 0.9107], ["O", 0.3536, 0.8194, 0.7977], ["Hf", 0.1985, 0.2172, 0.6824], ["O", 0.5051, 0.5107, 0.6514], ["O", 0.1813, 0.816, 0.9626], ["O", 0.9337, 0.7609, 0.8426], ["O", 0.9033, 0.3872, 0.8264], ["O", 0.9572, 0.8835, 0.7697], ["Hf", 0.0514, 0.0453, 0.8058], ["O", 0.9375, 0.5754, 0.8733], ["O", 0.8567, 0.8668, 0.7074], ["O", 0.8246, 0.1575, 0.6526], ["B", 0.9699, 0.6574, 0.8494], ["Hf", 0.2779, 0.2801, 0.9317], ["Hf", 0.4923, 0.4931, 0.8726], ["O", 0.457, 0.4588, 0.7844], ["B", 0.2526, 0.7562, 0.9479], ["O", 0.8328, 0.5357, 0.7774], ["Hf", 0.657, 0.4775, 0.9347], ["B", 0.6039, 0.9339, 0.9495], ["O", 0.6464, 0.0469, 0.8157], ["Hf", 0.98, 0.7311, 0.7915], ["B", 0.846, 0.6275, 0.6827]]}, "definitions": "The barrier for holes is the channel's valence edge less the insulator's, and that for electrons is the insulator's conduction edge less the channel's. By our own rule, the glass's valence edge passes over one filled level for every 20 anions, which in oxides usually puts it 0.2 to 0.7 eV under the highest, and with nitrogen can put it further. Its conduction edge passes over up to as many empty levels that are spread over fewer than ten atoms.", "run_times": ["r²SCAN and HSE06 on the channel's crystal (8 atoms): 8 s on 16 vCPUs (Intel Xeon).", "melt, quench and vibrations of the glass with PET-MAD, 6 runs (112 atoms): 1,293 to 2,456 s each on 4 vCPUs (AMD EPYC, Intel Xeon).", "r²SCAN relaxation of the glass in the DFT code, 6 runs (112 atoms): 254 to 1,064 s each on 16 vCPUs (AMD EPYC, Intel Xeon).", "levels of the glass in the DFT code, once with HSE06 and twice with dielectric-dependent PBE0, 6 runs (112 atoms): 406 to 943 s each on 16 vCPUs (AMD EPYC, Intel Xeon).", "melt and quench of the insulator on the channel with PET-MAD, 10 runs (278 atoms): 622 to 1,452 s each on 16 vCPUs (AMD EPYC, Intel Xeon).", "r²SCAN relaxation of the stack in the DFT code, 10 runs (374 atoms): 178 to 720 s each on 16 vCPUs (AMD EPYC, Intel Xeon)."]}